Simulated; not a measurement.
{"formula": "Ga5O7(OH)", "space_group": "P6_3mc", "property": "infrared spectrum", "method": {"name": "r²SCAN, from the harmonic vibrations at Γ and the Born charges", "program": "dft", "known_error": "In our tests of r²SCAN on 200 measured infrared and Raman lines of 41 crystals, half of the frequencies were within 1.6% and nine in ten within 7%, soft ones worst, but no intensity was compared with a measurement."}, "notes": ["By symmetry, the optical modes are 14E2, seen in Raman spectra alone; 10A1 + 13E1, seen in both Raman and infrared spectra; and 3A2 + 11B1 + 3B2, seen in neither.", "Only a few kinds of bond are examined in naming a mode's motion, so it may also stretch others.", "The lines are at their harmonic, transverse frequencies. Stability away from Γ wasn't calculated. Intensities are areas, averaged over directions and for a mole of the formula as it's written. A relative one has the largest as 100, and is null where symmetry forbids the line. Brackets give the direction of the field that is absorbed. Only the main shares of the kinetic energy are given.", "Harmonic stretches of bonds to H lie several per cent above the real ones.", "The remaining notes are on the crystal's structure and ground state.", "The gap in r²SCAN is typically 20 to 30% too narrow, by our tests."], "structure": {"cell": {"a": 5.824, "c": 9.063}, "sites": [["Ga", "2b", "1/3", "2/3", 0], ["Ga", "2b", "1/3", "2/3", 0.3829], ["Ga", "6c", 0.1661, 0.8339, 0.6795], ["O", "2a", 0, 0, 0.0579], ["O", "2b", "1/3", "2/3", 0.7912], ["O", "6c", 0.165, 0.835, 0.2826], ["O", "6c", 0.4849, 0.5151, 0.5433], ["H", "2a", 0, 0, 0.4502]], "relaxed_in": "r²SCAN", "starting_structure": "a calculated one from the Materials Cloud three-dimensional crystals database, as copied in the data set Massive Atomic Diversity"}, "values": {"infrared_active_lines": 23, "strongest_line_cm-1": 439, "its_intensity_km_per_mol": 2645, "total_intensity_km_per_mol": 9913, "highest_polar_longitudinal_frequency_cm-1": 3562, "lines": [{"frequency_cm-1": 87, "symmetry": "E2", "relative_intensity": null, "raman_active": true, "kinetic_energy": "Ga 76%, O 24%"}, {"frequency_cm-1": 138, "symmetry": "A2", "relative_intensity": null, "raman_active": false, "kinetic_energy": "Ga 91%"}, {"frequency_cm-1": 139, "symmetry": "B2", "relative_intensity": null, "raman_active": false, "kinetic_energy": "Ga 91%"}, {"frequency_cm-1": 143, "symmetry": "E2", "relative_intensity": null, "raman_active": true, "kinetic_energy": "Ga 88%"}, {"frequency_cm-1": 147, "symmetry": "E1 (⊥ c)", "relative_intensity": 0, "raman_active": true, "kinetic_energy": "Ga 78%, O 21%"}, {"frequency_cm-1": 165, "symmetry": "E2", "relative_intensity": null, "raman_active": true, "kinetic_energy": "Ga 77%, O 23%"}, {"frequency_cm-1": 168, "symmetry": "B1", "relative_intensity": null, "raman_active": false, "kinetic_energy": "Ga 88%"}, {"frequency_cm-1": 185, "symmetry": "E1 (⊥ c)", "relative_intensity": 0, "raman_active": true, "kinetic_energy": "Ga 87%"}, {"frequency_cm-1": 190, "symmetry": "E2", "relative_intensity": null, "raman_active": true, "kinetic_energy": "Ga 88%"}, {"frequency_cm-1": 193, "symmetry": "A1 (∥ c)", "relative_intensity": 0, "raman_active": true, "kinetic_energy": "Ga 90%"}, {"frequency_cm-1": 199, "symmetry": "E1 (⊥ c)", "relative_intensity": 0, "raman_active": true, "kinetic_energy": "Ga 69%, O 31%"}, {"frequency_cm-1": 217, "symmetry": "B1", "relative_intensity": null, "raman_active": false, "kinetic_energy": "Ga 86%"}, {"frequency_cm-1": 231, "symmetry": "E2", "relative_intensity": null, "raman_active": true, "kinetic_energy": "O 77%, Ga 21%"}, {"frequency_cm-1": 240, "symmetry": "A1 (∥ c)", "relative_intensity": 28, "raman_active": true, "kinetic_energy": "Ga 64%, O 35%"}, {"frequency_cm-1": 253, "symmetry": "B1", "relative_intensity": null, "raman_active": false, "kinetic_energy": "Ga 86%"}, {"frequency_cm-1": 283, "symmetry": "E1 (⊥ c)", "relative_intensity": 10, "raman_active": true, "kinetic_energy": "O 51%, Ga 44%"}, {"frequency_cm-1": 312, "symmetry": "E1 (⊥ c)", "relative_intensity": 15, "raman_active": true, "kinetic_energy": "Ga 85%, O 15%"}, {"frequency_cm-1": 329, "symmetry": "B2", "relative_intensity": null, "raman_active": false, "kinetic_energy": "O 99%"}, {"frequency_cm-1": 334, "symmetry": "E2", "relative_intensity": null, "raman_active": true, "kinetic_energy": "Ga 77%, O 19%"}, {"frequency_cm-1": 338, "symmetry": "A1 (∥ c)", "relative_intensity": 20, "raman_active": true, "kinetic_energy": "Ga 55%, O 45%"}, {"frequency_cm-1": 345, "symmetry": "E1 (⊥ c)", "relative_intensity": 46, "raman_active": true, "kinetic_energy": "O 78%, Ga 19%", "motion": "stretches Ga–O"}, {"frequency_cm-1": 349, "symmetry": "B1", "relative_intensity": null, "raman_active": false, "kinetic_energy": "Ga 63%, O 36%"}, {"frequency_cm-1": 354, "symmetry": "A2", "relative_intensity": null, "raman_active": false, "kinetic_energy": "O 100%", "motion": "stretches Ga–O"}, {"frequency_cm-1": 357, "symmetry": "E2", "relative_intensity": null, "raman_active": true, "kinetic_energy": "O 77%, Ga 22%", "motion": "stretches Ga–O"}, {"frequency_cm-1": 390, "symmetry": "E1 (⊥ c)", "relative_intensity": 5, "raman_active": true, "kinetic_energy": "O 91%", "motion": "stretches Ga–O"}, {"frequency_cm-1": 394, "symmetry": "A1 (∥ c)", "relative_intensity": 11, "raman_active": true, "kinetic_energy": "Ga 89%"}, {"frequency_cm-1": 412, "symmetry": "B1", "relative_intensity": null, "raman_active": false, "kinetic_energy": "O 61%, Ga 39%"}, {"frequency_cm-1": 420, "symmetry": "E2", "relative_intensity": null, "raman_active": true, "kinetic_energy": "O 94%", "motion": "stretches Ga–O"}, {"frequency_cm-1": 439, "symmetry": "E1 (⊥ c)", "relative_intensity": 100, "raman_active": true, "kinetic_energy": "O 83%, Ga 17%", "motion": "stretches Ga–O"}, {"frequency_cm-1": 451, "symmetry": "E2", "relative_intensity": null, "raman_active": true, "kinetic_energy": "O 79%, Ga 16%", "motion": "stretches Ga–O"}, {"frequency_cm-1": 454, "symmetry": "E2", "relative_intensity": null, "raman_active": true, "kinetic_energy": "O 88%", "motion": "stretches Ga–O"}, {"frequency_cm-1": 465, "symmetry": "A1 (∥ c)", "relative_intensity": 15, "raman_active": true, "kinetic_energy": "O 93%", "motion": "stretches Ga–O"}, {"frequency_cm-1": 469, "symmetry": "E1 (⊥ c)", "relative_intensity": 1, "raman_active": true, "kinetic_energy": "O 87%", "motion": "stretches Ga–O"}, {"frequency_cm-1": 502, "symmetry": "B1", "relative_intensity": null, "raman_active": false, "kinetic_energy": "O 90%", "motion": "stretches Ga–O"}, {"frequency_cm-1": 510, "symmetry": "A2", "relative_intensity": null, "raman_active": false, "kinetic_energy": "O 91%", "motion": "stretches Ga–O"}, {"frequency_cm-1": 519, "symmetry": "B2", "relative_intensity": null, "raman_active": false, "kinetic_energy": "O 91%", "motion": "stretches Ga–O"}, {"frequency_cm-1": 523, "symmetry": "A1 (∥ c)", "relative_intensity": 8, "raman_active": true, "kinetic_energy": "O 81%, Ga 15%", "motion": "shifts OH groups"}, {"frequency_cm-1": 561, "symmetry": "E1 (⊥ c)", "relative_intensity": 0, "raman_active": true, "kinetic_energy": "O 94%", "motion": "stretches Ga–O"}, {"frequency_cm-1": 575, "symmetry": "E2", "relative_intensity": null, "raman_active": true, "kinetic_energy": "O 91%", "motion": "stretches Ga–O"}, {"frequency_cm-1": 582, "symmetry": "B1", "relative_intensity": null, "raman_active": false, "kinetic_energy": "O 84%", "motion": "stretches Ga–O"}, {"frequency_cm-1": 589, "symmetry": "E2", "relative_intensity": null, "raman_active": true, "kinetic_energy": "O 95%", "motion": "stretches Ga–O"}, {"frequency_cm-1": 592, "symmetry": "E1 (⊥ c)", "relative_intensity": 31, "raman_active": true, "kinetic_energy": "O 91%", "motion": "stretches Ga–O"}, {"frequency_cm-1": 596, "symmetry": "A1 (∥ c)", "relative_intensity": 6, "raman_active": true, "kinetic_energy": "O 95%", "motion": "stretches Ga–O"}, {"frequency_cm-1": 644, "symmetry": "E2", "relative_intensity": null, "raman_active": true, "kinetic_energy": "O 97%", "motion": "stretches Ga–O"}, {"frequency_cm-1": 646, "symmetry": "E1 (⊥ c)", "relative_intensity": 0, "raman_active": true, "kinetic_energy": "O 98%", "motion": "stretches Ga–O"}, {"frequency_cm-1": 666, "symmetry": "B1", "relative_intensity": null, "raman_active": false, "kinetic_energy": "O 95%", "motion": "stretches Ga–O"}, {"frequency_cm-1": 711, "symmetry": "B1", "relative_intensity": null, "raman_active": false, "kinetic_energy": "O 96%", "motion": "stretches Ga–O"}, {"frequency_cm-1": 718, "symmetry": "A1 (∥ c)", "relative_intensity": 6, "raman_active": true, "kinetic_energy": "O 98%", "motion": "stretches Ga–O"}, {"frequency_cm-1": 735, "symmetry": "A1 (∥ c)", "relative_intensity": 2, "raman_active": true, "kinetic_energy": "O 100%", "motion": "stretches Ga–O"}, {"frequency_cm-1": 751, "symmetry": "B1", "relative_intensity": null, "raman_active": false, "kinetic_energy": "O 93%", "motion": "stretches Ga–O"}, {"frequency_cm-1": 752, "symmetry": "E1 (⊥ c)", "relative_intensity": 26, "raman_active": true, "kinetic_energy": "H 80%, O 20%", "motion": "turns OH groups"}, {"frequency_cm-1": 760, "symmetry": "E2", "relative_intensity": null, "raman_active": true, "kinetic_energy": "H 84%, O 15%", "motion": "turns OH groups"}, {"frequency_cm-1": 3546, "symmetry": "A1 (∥ c)", "relative_intensity": 42, "raman_active": true, "kinetic_energy": "H 94%", "motion": "stretches O–H"}, {"frequency_cm-1": 3564, "symmetry": "B1", "relative_intensity": null, "raman_active": false, "kinetic_energy": "H 94%", "motion": "stretches O–H"}]}, "ground_state": {"method": "r²SCAN", "program": "dft", "energy_above_hull_meV_per_atom": 10, "magnetic_order": "none"}, "notes_on_the_results": {"notes": ["The Born charges, as means over directions and each element's atoms, are 3.18 for Ga, −2.07 for O and 0.65 for H. A line's dipole needn't follow from the mean Born charges, since their principal values run from −2.55 to −1.58 for O and from 0.47 to 0.99 for H."]}, "run_times": {"this_property": ["r²SCAN DFPT Γ-point phonons, permittivity and Born charges with their ground state (28 atoms, 48 k-points, further k-points of its own for the field's response): 63 s on 16 vCPUs (AMD EPYC)."]}}